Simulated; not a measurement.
{"material": "amorphous B₅₆Al₄₄ oxide", "family": "silicate glasses and oxynitrides", "design": {"base": "B", "second": "Al", "second_percent": 44, "third": null, "third_percent": 0, "fourth": null, "fourth_percent": 0, "nitrogen": 0}, "nominal_atomic_percent": {"Al": 17.6, "B": 22.4, "O": 60.0}, "method": "One cell of this glass, which learned potentials quenched from the melt and DFT then relaxed. One cell's values scatter about the glass's. Springs kept the hot anions from pairing. So fast a quench leaves more disorder than a real glass has, and the composition may really crystallise or unmix. VASP then calculated the cells in r²SCAN+rVV10 at one k-point, without spin. A cell counts as relaxed if no force is over 0.15 eV/Å. A learned potential proposes how the ions follow a strain or a field, and directions in which it slides are pinned. That can leave one cell's modulus a fifth too high. The moduli are Voigt's averages, an upper bound. Neighbours are counted within 1.32 times the cation's usual distance to its three nearest anions, and their means are over the cations. The mean bond length averages each kind of bond's median. The formation energy is from the elements' crystals and molecules, whose runs had their own cutoff and k-meshes, with no correction. The electrons' responses are plain r²SCAN's. The spectrum is of independent electrons on a finer mesh, with the empty bands raised by HSE06's shift. Tauc's line is fitted where α is 30,000 to 200,000 per cm, and no gap is given where it ends well below the cells' lowest transitions. The index is at 633 nm, from ε∞ in a finite field, with that spectrum's dispersion.", "check_against_measurements": {"summary": "Against measurements on dense films and bulk glasses of oxides and oxynitrides, this method's mean error, and its root-mean-square error in a change, were: density 1% low and 5% (45 cases); Young's modulus 18% low and 21% (29 cases); index 1% high and 3% (34 cases); dielectric constant κ 3% low and 37% (76 cases); Tauc gap 13% low and 23% (31 cases, and 1 with no value). Over amorphous materials of all sorts, they were 1% high and 2% for 50 bond lengths, and 1% high and 13% for 53 coordination numbers. No formation energy or thermal conductivity was compared.", "properties": {"density": {"bar": "met", "least_change_taken_as_resolved": "12%"}, "Young's modulus": {"bar": "missed, with an error in a change of 21% (23% among films), against a bar of 11% and 64% for predicting no change", "least_change_taken_as_resolved": "26%"}, "refractive index": {"bar": "missed, with an error in a change of 4.1% among films, against a bar of 3.5% and 19% for predicting no change", "least_change_taken_as_resolved": "7%"}, "dielectric constant κ": {"bar": "missed, with an error in a change of 37% (45% among films), against a bar of 15% and 90% for predicting no change", "least_change_taken_as_resolved": "57%"}, "Tauc gap": {"bar": "missed, with an error in a change of 23%, against a bar of 9% and 39% for predicting no change", "least_change_taken_as_resolved": "26%"}, "mean bond length": {"bar": "missed, with an error in a change of 2.7% among films, against a bar of 2% and 22% for predicting no change", "least_change_taken_as_resolved": "4%"}, "mean coordination number": {"bar": "missed, with an error in a change of 13% (15% among films), against a bar of 10% and 69% for predicting no change", "least_change_taken_as_resolved": "17%"}}}, "atoms_in_the_cell": {"Al": 18, "B": 22, "O": 60}, "density_g_per_cm3": 2.288, "youngs_modulus_gpa": 63.9, "mean_coordination": 3.6, "mean_bond_length_angstrom": 1.591, "formation_energy_ev_per_atom": -2.802, "bulk_modulus_gpa": 51.29, "shear_modulus_gpa": 24.722, "failures": [], "structure_from_the_learned_potential": {"cubic_cell_side_angstrom": 10.664, "positions_angstrom": {"Al": [[6.831, 6.533, 8.893], [10.277, 3.773, 0.833], [3.824, 7.434, 9.202], [1.226, 3.258, 9.296], [5.384, 2.3, 0.442], [5.424, 6.008, 6.757], [3.691, 10.051, 7.309], [0.126, 6.747, 0.517], [8.882, 3.799, 5.222], [3.382, 1.373, 3.155], [7.576, 0.674, 9.564], [9.436, 9.561, 0.788], [1.019, 8.102, 7.706], [2.45, 2.233, 0.798], [4.966, 3.68, 4.476], [2.982, 8.325, 5.426], [8.259, 6.495, 1.443], [5.152, 0.18, 4.611]], "B": [[7.418, 4.8, 3.159], [9.168, 6.32, 4.328], [6.12, 8.337, 0.784], [9.849, 9.974, 8.696], [7.673, 4.187, 7.294], [0.423, 7.662, 4.992], [8.991, 3.163, 8.934], [4.331, 9.419, 2.145], [7.883, 10.053, 5.35], [2.846, 7.686, 1.205], [3.732, 5.384, 5.164], [0.842, 0.206, 2.201], [8.504, 2.581, 2.618], [7.378, 7.901, 6.623], [6.772, 4.773, 0.461], [1.523, 5.883, 9.03], [7.492, 0.742, 1.667], [3.58, 1.522, 8.997], [5.773, 9.314, 9.136], [9.938, 0.15, 6.243], [0.405, 2.755, 6.515], [1.097, 0.53, 4.594]], "O": [[4.729, 1.934, 4.32], [8.053, 2.224, 9.052], [8.879, 4.156, 8.016], [8.471, 3.655, 3.515], [4.35, 10.496, 3.035], [6.784, 1.128, 0.51], [9.605, 0.061, 7.585], [0.946, 2.623, 7.625], [9.21, 5.474, 5.365], [10.117, 3.221, 9.764], [6.775, 5.121, 7.666], [6.75, 10.439, 4.771], [4.216, 9.719, 5.629], [9.481, 2.507, 1.708], [3.284, 8.574, 2.209], [3.668, 6.683, 5.634], [7.371, 4.782, 1.701], [6.272, 4.57, 3.828], [4.462, 9.098, 8.676], [1.579, 7.276, 1.23], [7.721, 7.657, 7.922], [8.945, 0.276, 5.334], [7.383, 5.762, 10.369], [8.116, 8.87, 5.969], [7.466, 1.7, 2.67], [3.458, 4.679, 4.065], [0.312, 6.153, 9.549], [10.07, 7.311, 4.1], [3.744, 7.346, 0.238], [2.284, 1.151, 4.523], [2.39, 8.951, 7.014], [1.56, 8.21, 4.471], [5.057, 6.528, 8.428], [0.12, 9.041, 8.849], [4.024, 2.299, 1.625], [8.152, 10.27, 1.707], [0.393, 0.114, 3.486], [4.727, 1.662, 9.655], [8.204, 6.093, 3.315], [5.331, 9.383, 1.235], [10.413, 2.942, 5.452], [6.786, 7.519, 1.555], [6.28, 8.33, 10.022], [7.535, 3.378, 6.224], [6.351, 7.266, 5.997], [5.862, 3.906, 0.078], [2.409, 1.922, 9.714], [9.025, 10.281, 9.813], [0.254, 7.449, 6.328], [2.216, 7.037, 8.578], [1.986, 1.011, 1.958], [9.396, 7.816, 0.818], [0.293, 10.276, 1.156], [1.333, 3.523, 0.601], [4.618, 4.619, 6.018], [2.083, 4.694, 8.847], [6.446, 10.36, 8.696], [3.457, 0.993, 7.777], [9.846, 5.408, 1.215], [0.576, 0.303, 5.87]]}}, "structure_relaxed_by_dft": {"cubic_cell_side_angstrom": 10.69, "positions_angstrom": {"Al": [[6.758, 6.501, 9.02], [10.389, 3.805, 0.87], [3.755, 7.42, 9.165], [1.172, 3.137, 9.195], [5.453, 2.296, 0.456], [5.413, 5.761, 6.924], [3.77, 10.04, 7.282], [0.162, 6.757, 0.608], [9.138, 3.885, 5.305], [3.425, 1.427, 3.124], [7.613, 0.637, 9.628], [9.501, 9.574, 0.821], [1.052, 8.169, 7.692], [2.518, 2.326, 0.774], [4.93, 3.766, 4.419], [2.886, 8.478, 5.301], [8.306, 6.502, 1.496], [5.189, 0.257, 4.613]], "B": [[7.492, 4.8, 3.25], [9.227, 6.426, 4.342], [6.16, 8.331, 0.805], [9.899, 9.944, 8.734], [7.774, 4.186, 7.406], [0.295, 7.988, 4.969], [9.047, 3.121, 9.023], [4.388, 9.477, 2.145], [7.846, 9.897, 5.326], [2.813, 7.775, 1.245], [3.619, 5.522, 4.945], [0.841, 0.33, 2.174], [8.633, 2.633, 2.706], [7.157, 7.761, 6.611], [6.854, 4.756, 0.523], [1.468, 5.827, 8.977], [7.597, 0.78, 1.707], [3.656, 1.498, 9.035], [5.813, 9.232, 9.143], [9.922, 0.035, 6.233], [0.409, 2.158, 6.481], [1.069, 0.75, 4.524]], "O": [[4.743, 1.997, 4.317], [8.142, 2.134, 9.024], [8.917, 4.198, 8.207], [8.567, 3.698, 3.616], [4.429, 10.586, 3.008], [6.868, 1.152, 0.547], [9.601, 10.579, 7.548], [0.747, 2.262, 7.729], [9.385, 5.585, 5.369], [10.153, 3.156, 9.877], [6.756, 4.997, 7.823], [6.797, 10.609, 4.909], [4.209, 9.799, 5.565], [9.631, 2.563, 1.815], [3.34, 8.631, 2.258], [3.333, 6.794, 5.274], [7.433, 4.776, 1.77], [6.336, 4.571, 3.91], [4.533, 9.008, 8.587], [1.57, 7.318, 1.393], [7.524, 7.608, 7.922], [9.097, 10.522, 5.221], [7.439, 5.774, 10.463], [7.864, 8.67, 5.861], [7.592, 1.739, 2.705], [3.503, 4.728, 3.855], [0.379, 6.153, 9.687], [10.027, 7.507, 4.076], [3.605, 7.524, 0.165], [2.306, 1.227, 4.5], [2.417, 9.005, 6.991], [1.378, 8.679, 4.479], [4.976, 6.369, 8.552], [0.203, 9.072, 8.911], [4.087, 2.337, 1.619], [8.227, 10.311, 1.727], [0.324, 0.383, 3.454], [4.804, 1.627, 9.706], [8.243, 6.131, 3.369], [5.382, 9.398, 1.227], [10.563, 2.954, 5.567], [6.835, 7.539, 1.596], [6.254, 8.23, 10.061], [7.747, 3.476, 6.272], [6.128, 7.071, 6.053], [5.955, 3.891, 0.101], [2.492, 1.959, 9.727], [9.079, 10.266, 9.844], [0.126, 7.779, 6.313], [2.18, 6.976, 8.462], [2.024, 1.08, 1.925], [9.447, 7.831, 0.853], [0.322, 10.322, 1.177], [1.404, 3.598, 0.583], [4.436, 4.737, 5.925], [1.922, 4.615, 8.672], [6.493, 10.307, 8.805], [3.542, 0.936, 7.821], [9.9, 5.425, 1.285], [0.473, 0.699, 5.886]]}}, "run_times": ["melt and quench on the learned potential PET-MAD-S 1.6 (with VASP's single points, to correct its pressure), 6 runs (100 atoms): 2,994 to 9,668 s each on 4 vCPUs (AMD EPYC, Intel Xeon).", "r²SCAN+rVV10 relaxation in VASP, 6 runs (100 atoms): 191 to 781 s each on 16 vCPUs (AMD EPYC, Intel Xeon).", "r²SCAN response to a field in VASP, 4 runs (100 atoms): 663 to 998 s each on 16 vCPUs (AMD EPYC, Intel Xeon).", "r²SCAN+rVV10 force constants in VASP, 4 runs (100 atoms): 390 to 548 s each on 16 vCPUs (AMD EPYC, Intel Xeon).", "r²SCAN+rVV10 elastic constants in VASP, 6 runs (100 atoms): 517 to 1,057 s each on 16 vCPUs (AMD EPYC, Intel Xeon).", "HSE06 levels in VASP, 4 runs (100 atoms): 92 to 132 s each on 16 vCPUs (AMD EPYC, Intel Xeon).", "r²SCAN optical spectrum in VASP, 4 runs (100 atoms): 354 to 891 s each on 16 vCPUs (AMD EPYC, Intel Xeon)."]}